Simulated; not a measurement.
{"formula": "PaSbS4", "space_group": "C2/m", "property": "orbital make-up of the electronic states", "method": {"name": "r²SCAN+rVV10, with Löwdin's projections of the states", "program": "our DFT code", "known_error": "In our tests on 61 crystals, our DFT code and VASP agreed within 0.05 eV on a centre and 1 point on a share nine times in ten, but another choice of orbitals often changes a share by 10 to 60% of itself, and typically moves a centre by 0.1 eV, or by 0.3 for an early metal's d and 0.7 for a metal's p."}, "notes": ["Our DFT code projects the states on free atoms' orbitals, made orthogonal by Löwdin's method, and our own script averages over energy, so counts and shares are approximate.", "A shell's centre is the mean energy of the middle 80% of its filled states, over all its element's atoms, and its marks are the means around their 10% and 90% points. Its count includes its share of the bonds, so a formally empty shell has one too.", "Energies are from the valence-band top, and states are counted down to −12 eV, or −17 for Pa 6d, Sb 5s, Sb 5p and S 3p. A shell may have gaps between its marks, so its centre is a mean and needn't be a level. Weight in a distant band can pull a mark far out, and the centre too.", "In reality the 5f states of Pa are much changed by spin–orbit coupling and by correlation, which are left out, so their figures are only a rough guide.", "The shares of the highest filled and the lowest empty state are means over any states that are degenerate with them. Those within 0.3 eV can differ, since a flatter band nearby can outweigh that state.", "The rest of the states lies in shells that aren't named, such as most elements' outer s, or in no orbital, as between the atoms. Most metals' empty p shells aren't projected on, so their neighbours' counts and shares take in part of that weight.", "The d shell of Pa is wide enough to take in part of the neighbours' states, so its weight in the filled states can be too high.", "These states are calculated without spin–orbit coupling, which would split Sb 5p.", "The remaining notes are on the crystal's structure and ground state.", "Few compounds of Pa have been made, so a missing competing phase is likelier than usual.", "Without spin–orbit coupling, a narrow gap in r²SCAN+rVV10 of a compound of Sb, Te, Hg or Tl can be too wide as well as too narrow.", "With spin–orbit coupling a gap in r²SCAN+rVV10 is usually too narrow, so it needn't be nearer the real one than the gap without."], "values": {"filled_shells": {"Pa 6d": {"electrons_per_atom": 2.7, "centre_eV": null, "lower_mark_eV": null, "upper_mark_eV": -1.2}, "Pa 5f": {"electrons_per_atom": 1.6, "centre_eV": -1.62, "lower_mark_eV": -3.9, "upper_mark_eV": -0.6}, "Sb 5s": {"electrons_per_atom": 1.9, "centre_eV": -7.63, "lower_mark_eV": -12.9, "upper_mark_eV": -0.4}, "Sb 5p": {"electrons_per_atom": 2.2, "centre_eV": null, "lower_mark_eV": null, "upper_mark_eV": -2.6}, "S 3p": {"electrons_per_atom": 4.4, "centre_eV": -2.4, "lower_mark_eV": -4.3, "upper_mark_eV": -1.1}}, "shares_within_0.3_eV_of_the_valence_band_top_percent": {"S 3p": 53, "Sb 5s": 20, "Pa 5f": 17, "Pa 6d": 7, "Sb 5p": 1, "the rest": 2}, "shares_within_0.3_eV_of_the_conduction_band_bottom_percent": {"Pa 5f": 92, "S 3p": 2, "Pa 6d": 2, "Sb 5p": 2, "the rest": 2}, "shares_of_the_highest_filled_state_percent": {"S 3p": 50, "Pa 5f": 22, "Sb 5s": 19, "Pa 6d": 6, "the rest": 2}, "shares_of_the_lowest_empty_state_percent": {"Pa 5f": 87, "Sb 5p": 8, "Pa 6d": 2, "S 3p": 1, "the rest": 2}}, "structure": {"cell": {"a": 13.418, "b": 4.006, "c": 6.883, "beta": 120.74}, "sites": [["Pa", "2a", 0, 0, 0], ["Sb", "2d", 0, 0.5, 0.5], ["S", "4i", 0.1211, 0, 0.8015], ["S", "4i", 0.3785, 0, 0.7197]], "relaxed_in": "r²SCAN+rVV10", "starting_structure": "a calculated one from the Alexandria database"}, "ground_state": {"method": "r²SCAN+rVV10", "program": "our DFT code", "energy_above_hull_meV_per_atom": 57, "magnetic_order": "none"}, "notes_on_the_results": {"notes": ["Part of Pa 6d lies far down, among the s bands, which pull its lower mark down to −12.6 eV, and can pull its centre too, which comes out at −4.72 eV, so neither is given as a value.", "Part of Sb 5p lies far down, among the s bands, which pull its lower mark down to −12.1 eV, and can pull its centre too, which comes out at −4.70 eV, so neither is given as a value."]}, "run_times": {"this_property": ["Our DFT code, r²SCAN+rVV10 single point with density of states (6 atoms, 245 k-points, 2,250-point k-mesh for the density of states): 28 s on 16 vCPUs (AMD EPYC)."]}}